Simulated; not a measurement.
{"material": "amorphous SiO₂/largely crystalline HfO₂ with an oxide layer of Pm, at 3.6×10¹⁴ cations/cm²", "family": "thinner and thicker dipole layers between amorphous silica and largely crystalline hafnia", "design": {"dopant": "Pm", "codopant": null, "share": 50, "cations": 4}, "added_cations_1e14_per_cm2": {"Pm": 3.63}, "method": "Learned potentials made this structure. NEP89 quenched the two films, and PET-MAD relaxed them, and then, with every mass set to 25 u, melted the middle of the stack at 5000 K, held it at 3200 K for 4.5 ps, cooled it to 1400 K in 9 ps and then to 100 K, and relaxed it. r²SCAN in our DFT code at 500 eV (PAW, Γ point, dipole correction) then relaxed it for up to 12 steps, towards 0.12 eV/Å. Atoms tagged 0 stayed where the potentials put them, and those tagged 2 moved as one body. The undoped stacks' and crystalline oxides' values were calculated beforehand in our DFT code, with the same PAW files. A threshold shift is the vacuum step of a blank, which is the same stack with a layer of HfO₂, less this stack's. The learned potential is poor for open 4f shells, so it melted La in place of Pm, and only the DFT relaxation tells the two apart. There Pm is trivalent, with its 4f electrons held in the core, so their levels are left out of the gap. The blank's layer has as many cations as this one. What HSE06 adds to the blank is taken from a blank with eight. No cell was tested for whether bonds still join the silica to the hafnia.", "check_against_measurements": "At this dose the method failed its check. With La, Al and Y, mean shifts from the blank were 0.165 V off, where predicting no shift gives 0.166, though the three came out in the measured order. From the stack with no layer, which wasn't the check's zero, they were 0.05 V off. The measured values were interpolated or scaled from other doses, and the other elements and quantities are unchecked at this one. No measured shift was compared for Pm.", "limits": "There is no silicon channel, gate metal or fixed charge, and the layer was put at the interface by hand. The potentials have no explicit long-range electrostatics. PET-MAD's energies favour large dipoles more than r²SCAN's do, so it probably exaggerates differences between layers. The slab's free faces can set its gap. The melt's height is fixed by an assumed volume for each oxide, which the added thickness mostly repeats.", "note": "This is one small glass. Its step scatters from glass to glass by 0.6 to 1.2 V, depending on the layer, so only the mean of many is a prediction. A state's shares are as our DFT code divides it among the atoms, and another division would give other shares.", "caution": "Some of these results are doubtful; see the notes after them.", "zero_of_the_shifts": "The blank only adds HfO₂ to HfO₂, which should shift nothing, yet its vacuum step lies 0.21 ± 0.05 V from that of the stack with no layer, for an unknown cause. So the zero of these shifts is unsure by about that much, and those from the blank were mostly more negative than the measured ones.", "threshold_shift_of_all_cells_V": {"mean": -0.421, "standard_error": 0.082, "cells": 128, "mean_from_the_stack_with_no_layer": -0.207}, "r2SCAN": {"vacuum_step_hafnia_less_silica_eV": -0.094, "slab_gap_eV": 3.541, "highest_filled_state_shares": {"O": 0.96, "Si": 0.0, "Hf": 0.04, "Pm": 0.0}, "lowest_empty_state_shares": {"O": 0.6, "Si": 0.11, "Hf": 0.06, "Pm": 0.23}, "threshold_shift_V": -1.416, "largest_force_left_eV_per_angstrom": 0.112, "dopants": {"Pm": {"effective_coordination_number": 5.37, "oxygen_bond_angstrom": 2.373, "share_of_its_oxygens_on_Si": 0.73, "share_of_its_oxygens_on_Hf": 0.59}}, "Si_O_Si_bridges": 37, "oxygens_on_one_Si": 22, "O_O_bonds": 0}, "structure_from_the_learned_potentials": {"cell_angstrom": [10.5, 10.5, 28.0], "elements": "O O O O O O Si O Si Si Si O O O O O Si Si Si O O O O O O Si Si Si O O O Si O O O O Si O O O O Si O O O O Si Si O O Si Si O O Si O O O O O Si Si Si Si O O O Si O O O Si O O Hf O O Hf O Hf O O O Hf O Hf O O O O Hf O Hf Hf Hf Hf O O O O O O Hf O O O Hf O Hf O O O O Hf O O Hf Hf O O O Hf O O Hf O Hf O O O Hf Hf O O O Hf Hf O O O O Hf O O O O Pm Pm O O O O Pm Pm", "tags": "1011100110110100010100100110001000010111100100001000111100111110010101012111221222212211122121112112112221111211222212122112211221112212211122211111111111", "positions_angstrom": [[8.071, 2.584, 9.834], [5.072, 6.774, 6.423], [4.164, 5.926, 14.628], [9.801, 3.02, 11.678], [0.496, 9.699, 9.811], [7.881, 7.636, 6.086], [1.552, 8.604, 6.428], [5.448, 9.03, 10.22], [4.134, 5.149, 9.696], [4.148, 9.952, 6.261], [3.174, 10.043, 16.003], [3.141, 4.33, 10.649], [2.979, 3.093, 6.33], [5.763, 2.612, 11.672], [3.766, 5.393, 8.153], [9.77, 1.144, 8.517], [4.413, 2.364, 6.562], [4.868, 9.098, 13.581], [8.202, 1.289, 8.921], [5.642, 4.565, 9.846], [1.189, 4.68, 7.912], [5.832, 3.13, 6.254], [4.218, 6.62, 10.466], [2.469, 7.542, 7.293], [9.342, 5.638, 5.364], [2.772, 5.88, 15.543], [4.183, 8.218, 10.747], [9.357, 4.074, 5.811], [6.7, 7.83, 8.277], [0.802, 9.751, 7.292], [1.005, 6.793, 9.722], [0.252, 5.694, 8.773], [4.373, 0.968, 5.713], [9.897, 6.681, 7.772], [2.63, 5.498, 5.83], [7.813, 8.021, 10.74], [3.447, 0.871, 8.715], [8.569, 0.747, 16.677], [2.799, 8.704, 10.105], [10.266, 2.023, 14.025], [7.734, 4.58, 11.345], [7.42, 2.819, 6.533], [1.883, 1.278, 8.531], [10.429, 9.63, 14.201], [0.444, 3.66, 5.723], [4.423, 2.023, 8.15], [1.805, 4.212, 6.455], [0.62, 0.262, 8.531], [4.068, 9.046, 15.021], [3.784, 10.035, 7.853], [9.432, 7.019, 6.232], [6.34, 7.835, 6.7], [1.176, 4.066, 13.238], [9.804, 4.78, 9.72], [6.971, 8.801, 9.629], [2.984, 0.971, 15.339], [8.34, 2.939, 5.125], [7.462, 1.465, 7.467], [4.931, 0.089, 13.016], [3.688, 0.855, 10.318], [6.119, 4.121, 11.339], [8.897, 3.766, 10.553], [4.708, 3.728, 18.059], [3.541, 6.37, 6.878], [8.438, 3.956, 7.209], [7.617, 10.34, 9.444], [2.795, 9.296, 5.555], [10.207, 3.457, 13.193], [5.598, 9.187, 6.135], [0.908, 8.259, 11.907], [0.24, 7.899, 5.689], [1.243, 8.288, 10.361], [7.8, 3.094, 20.857], [1.384, 4.599, 18.63], [2.505, 6.236, 18.801], [2.364, 4.345, 15.649], [7.8, 10.095, 20.857], [3.962, 1.34, 21.354], [4.098, 8.202, 12.399], [1.296, 6.589, 22.449], [7.844, 1.342, 22.814], [10.328, 6.591, 21.055], [10.327, 3.091, 21.057], [8.049, 3.264, 18.747], [2.591, 4.84, 22.825], [1.297, 3.089, 22.449], [9.094, 4.22, 14.061], [6.832, 5.644, 14.859], [9.708, 8.723, 16.908], [7.844, 4.841, 22.812], [6.551, 3.088, 22.444], [0.83, 2.448, 16.45], [9.214, 4.84, 21.341], [1.556, 2.671, 18.224], [5.489, 4.058, 14.589], [9.547, 10.304, 18.164], [0.15, 1.339, 22.87], [1.075, 7.696, 18.66], [10.377, 6.225, 16.616], [5.404, 1.338, 22.875], [3.245, 6.591, 16.924], [9.198, 7.043, 14.356], [1.297, 10.088, 22.45], [0.15, 4.84, 22.871], [2.55, 6.593, 20.868], [6.126, 3.097, 18.519], [2.004, 2.571, 14.7], [9.042, 4.955, 19.174], [4.054, 1.604, 12.127], [10.326, 10.089, 21.058], [3.832, 10.117, 17.479], [0.968, 0.516, 18.53], [5.075, 10.089, 21.062], [6.55, 6.588, 22.443], [2.591, 1.343, 22.826], [5.403, 8.338, 22.875], [8.652, 2.217, 15.439], [9.214, 1.34, 21.342], [2.136, 1.416, 12.799], [2.549, 3.094, 20.866], [7.801, 6.593, 20.856], [9.512, 6.908, 18.327], [6.216, 8.307, 13.977], [2.592, 8.342, 22.823], [3.963, 8.339, 21.352], [9.055, 8.622, 19.252], [0.251, 8.092, 15.327], [5.404, 4.839, 22.874], [7.843, 8.341, 22.811], [8.573, 3.69, 16.756], [2.293, 9.381, 18.571], [8.746, 5.55, 15.671], [0.149, 8.338, 22.871], [5.075, 3.089, 21.062], [1.765, 6.787, 14.647], [6.551, 10.088, 22.444], [9.214, 8.339, 21.341], [3.652, 8.094, 19.246], [9.058, 1.586, 19.162], [7.798, 6.607, 17.179], [5.075, 6.588, 21.06], [3.962, 4.839, 21.353], [2.549, 10.095, 20.867], [1.824, 9.203, 16.411], [3.865, 3.168, 13.689], [4.178, 4.929, 19.075], [7.586, 6.868, 12.709], [5.654, 7.115, 16.224], [5.046, 4.32, 16.563], [6.858, 2.609, 14.732], [3.504, 2.612, 18.048], [5.582, 5.071, 12.553], [0.355, 0.072, 12.377], [2.892, 5.62, 12.557]]}, "structure_after_r2SCAN": {"cell_angstrom": [10.5, 10.5, 28.0], "elements": "O O O O O O Si O Si Si Si O O O O O Si Si Si O O O O O O Si Si Si O O O Si O O O O Si O O O O Si O O O O Si Si O O Si Si O O Si O O O O O Si Si Si Si O O O Si O O O Si O O Hf O O Hf O Hf O O O Hf O Hf O O O O Hf O Hf Hf Hf Hf O O O O O O Hf O O O Hf O Hf O O O O Hf O O Hf Hf O O O Hf O O Hf O Hf O O O Hf Hf O O O Hf Hf O O O O Hf O O O O Pm Pm O O O O Pm Pm", "tags": "1011100110110100010100100110001000010111100100001000111100111110010101012111221222212211122121112112112221111211222212122112211221112212211122211111111111", "positions_angstrom": [[8.084, 2.593, 9.819], [5.072, 6.774, 6.423], [4.29, 5.923, 14.54], [9.883, 3.001, 11.601], [0.511, 9.724, 9.822], [7.881, 7.636, 6.086], [1.552, 8.604, 6.428], [5.444, 8.993, 10.211], [4.165, 5.144, 9.692], [4.148, 9.952, 6.261], [3.295, 10.053, 15.961], [3.237, 4.258, 10.64], [2.979, 3.093, 6.33], [5.838, 2.626, 11.577], [3.766, 5.393, 8.153], [9.77, 1.144, 8.517], [4.413, 2.364, 6.562], [4.969, 9.079, 13.546], [8.202, 1.289, 8.921], [5.71, 4.639, 9.794], [1.189, 4.68, 7.912], [5.832, 3.13, 6.254], [4.17, 6.593, 10.512], [2.469, 7.542, 7.293], [9.342, 5.638, 5.364], [2.894, 5.895, 15.461], [4.174, 8.203, 10.762], [9.357, 4.074, 5.811], [6.7, 7.83, 8.277], [0.802, 9.751, 7.292], [0.99, 6.808, 9.716], [0.252, 5.694, 8.773], [4.373, 0.968, 5.713], [9.897, 6.681, 7.772], [2.63, 5.498, 5.83], [7.805, 7.988, 10.748], [3.447, 0.871, 8.715], [8.658, 0.752, 16.565], [2.813, 8.688, 10.067], [10.402, 1.997, 13.908], [7.793, 4.598, 11.34], [7.42, 2.819, 6.533], [1.883, 1.278, 8.531], [10.529, 9.683, 14.187], [0.444, 3.66, 5.723], [4.423, 2.023, 8.15], [1.805, 4.212, 6.455], [0.62, 0.262, 8.531], [4.267, 9.059, 15.037], [3.784, 10.035, 7.853], [9.432, 7.019, 6.232], [6.34, 7.835, 6.7], [1.317, 4.039, 13.12], [9.808, 4.777, 9.693], [6.973, 8.783, 9.647], [3.105, 0.959, 15.242], [8.34, 2.939, 5.125], [7.462, 1.465, 7.467], [5.084, 0.072, 12.975], [3.731, 0.823, 10.301], [6.177, 4.144, 11.277], [8.931, 3.758, 10.539], [4.807, 3.786, 17.966], [3.541, 6.37, 6.878], [8.438, 3.956, 7.209], [7.611, 10.334, 9.44], [2.795, 9.296, 5.555], [10.344, 3.44, 13.103], [5.598, 9.187, 6.135], [0.952, 8.318, 11.906], [0.24, 7.899, 5.689], [1.261, 8.296, 10.361], [7.892, 3.125, 20.758], [1.488, 4.645, 18.519], [2.607, 6.291, 18.706], [2.508, 4.349, 15.543], [7.891, 10.126, 20.758], [4.053, 1.371, 21.255], [4.09, 8.231, 12.406], [1.388, 6.62, 22.35], [7.936, 1.373, 22.715], [10.42, 6.622, 20.956], [10.419, 3.122, 20.958], [8.137, 3.295, 18.659], [2.683, 4.871, 22.726], [1.388, 3.12, 22.351], [9.251, 4.212, 13.984], [6.95, 5.611, 14.724], [9.824, 8.738, 16.818], [7.935, 4.872, 22.713], [6.643, 3.119, 22.345], [0.911, 2.48, 16.346], [9.305, 4.871, 21.243], [1.64, 2.723, 18.135], [5.619, 4.038, 14.532], [9.626, 10.329, 18.07], [0.242, 1.37, 22.771], [1.165, 7.721, 18.564], [10.465, 6.24, 16.526], [5.496, 1.37, 22.776], [3.397, 6.606, 16.83], [9.293, 7.036, 14.244], [1.389, 10.119, 22.351], [0.241, 4.872, 22.772], [2.642, 6.624, 20.769], [6.208, 3.126, 18.424], [2.112, 2.561, 14.638], [9.131, 4.98, 19.072], [4.166, 1.577, 12.098], [10.418, 10.12, 20.96], [3.88, 10.223, 17.453], [1.04, 0.55, 18.418], [5.166, 10.12, 20.963], [6.642, 6.619, 22.344], [2.683, 1.374, 22.727], [5.495, 8.369, 22.776], [8.788, 2.218, 15.349], [9.306, 1.371, 21.243], [2.261, 1.37, 12.745], [2.64, 3.125, 20.768], [7.893, 6.624, 20.758], [9.586, 6.944, 18.232], [6.297, 8.22, 13.875], [2.683, 8.373, 22.725], [4.055, 8.37, 21.253], [9.129, 8.648, 19.152], [0.36, 8.101, 15.236], [5.495, 4.87, 22.776], [7.935, 8.372, 22.712], [8.675, 3.691, 16.663], [2.377, 9.428, 18.522], [8.859, 5.551, 15.591], [0.241, 8.369, 22.773], [5.166, 3.12, 20.963], [1.884, 6.77, 14.542], [6.642, 10.119, 22.345], [9.306, 8.37, 21.242], [3.736, 8.129, 19.149], [9.156, 1.624, 19.054], [7.866, 6.628, 17.052], [5.167, 6.619, 20.961], [4.053, 4.87, 21.254], [2.64, 10.126, 20.769], [1.961, 9.174, 16.309], [3.98, 3.173, 13.598], [4.276, 4.966, 18.99], [7.659, 6.816, 12.698], [5.749, 7.043, 16.068], [5.199, 4.421, 16.493], [6.981, 2.605, 14.644], [3.581, 2.697, 17.885], [5.625, 5.088, 12.486], [0.504, 0.068, 12.364], [3.08, 5.499, 12.571]]}, "notes_on_the_results": {"known_limit": "Where our DFT code holds a lanthanide's 4f shell in the core, it uses pslibrary's PAW files with an added f projector. That projector was set by agreement with VASP, so a repeat in VASP isn't wholly independent. "}, "run_times": ["melt and quench of 2 cells with the learned potential PET-MAD, 64 runs (154 atoms): 2,827 to 5,290 s each on 4 vCPUs (AMD EPYC).", "r²SCAN relaxation in our DFT code, 128 runs (154 atoms): 116 to 854 s each on 16 vCPUs (AMD EPYC, Intel Xeon).", "HSE06 single point in our DFT code, 4 runs (154 atoms): 492 to 603 s each on 16 vCPUs (AMD EPYC)."]}